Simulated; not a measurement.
{"formula": "CsKPaBr6", "space_group": "P-31c", "property": "magnetic ordering temperature, exchange couplings and magnons", "method": {"name": "r²SCAN+rVV10 fit to collinear orders' energies, with a classical Monte Carlo", "program": "The DFT code and UppASD 6.0.2", "known_error": "Our tests had too few crystals with such spins to give its error."}, "notes": ["These values belong to the calculated collinear order, which may well not be the real one, and another order would have others.", "The couplings are from the energies of collinear orders, with the relaxed crystal held. 9 runs were made, in cells of up to 36 atoms. The k-meshes have 9 to 18 points.", "The remaining notes are on the crystal's structure and ground state.", "Few compounds of Pa have been made, so a missing competing phase is likelier than usual.", "A partly filled 5f shell has several states in r²SCAN, and a calculation can end in one that is up to 0.1 eV per atom above the lowest, with another gap and another ranking of the magnetic orders.", "r²SCAN puts the filled 5f levels of protactinium too high and the empty ones too low, so the real gap may be much wider than r²SCAN's, as it was by 1.5 to 2 eV in our tests of three dioxides.", "With spin–orbit coupling a gap in r²SCAN+rVV10 is usually too narrow, so it needn't be nearer the real one than the gap without.", "r²SCAN+rVV10 can choose the wrong magnetic order, or give one to a crystal that really has none."], "caution": "Some of these results are doubtful; see the notes after them.", "structure": {"cell": {"a": 8.147, "c": 13.555}, "sites": [["Cs", "2b", 0, 0, 0], ["K", "2c", "1/3", "2/3", 0.25], ["Pa", "2d", "2/3", "1/3", 0.25], ["Br", "12i", 0.0422, 0.3971, 0.6301]], "relaxed_in": "r²SCAN+rVV10", "starting_structure": "a calculated one from the Alexandria database"}, "values": {"curie_temperature_K": null}, "ground_state": {"method": "r²SCAN+rVV10", "program": "dft", "energy_above_hull_meV_per_atom": 65, "magnetic_order": "ferromagnetic", "kind_of_order_is_decided_in_this_method": false}, "notes_on_the_results": {"notes": ["The fit is too poor for any of the figures below to be given as a value. Such a misfit comes from couplings of more than two spins, from orbitals that are filled differently in different orders, or from longer couplings than could be fitted.", "They are fitted to E = −Σ J e·e over pairs of unit vectors, so a positive J favours parallel spins. There are 2 couplings, out to 8.2 Å, which take in those of longer bonds. Of the couplings, 1 is too small to tell from none, and taken as none. The fit misses the energies by 0.00 meV per spin, where those energies span 0.02 meV per spin. The spins are Pa 1.0 μB, by the orders' net moments. Spin–orbit coupling is left out, and the functional describes the f moments of Pa badly, so what follows may be far from the truth.", "No coupling reaches 0.01 meV, so its spins are as good as free, and there are no values.", "The remaining notes are on the crystal's structure and ground state.", "The ground state's moments on protactinium are the spins alone, without the orbital moments that spin–orbit coupling brings. The real moments on protactinium, and their order, may be quite different, or they may vanish.", "The magnetic order is undecided, since the lowest states are too close to rank with confidence. The spins lie 8.1 Å or more apart and hardly couple, so they would be paramagnetic at all but the lowest temperatures."]}, "run_times": {"this_property": ["r²SCAN+rVV10 single point, 2 runs (18 atoms, 18 k-points, spin-polarised): 36 to 56 s each on 4 vCPUs (Intel Xeon).", "r²SCAN+rVV10 single point, 7 runs (36 atoms, spin-polarised): from 15 s (9 k-points) to 52 s (12 k-points) on 16 vCPUs, summing to 3.3 min.", "Together these used 59 vCPU-minutes."]}}